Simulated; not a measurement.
{"formula": "SrBi2Ta2O9", "space_group": "Cmc2_1", "property": "lattice thermal conductivity", "of": {"temperature_K": 300}, "method": {"name": "the phonons' Boltzmann equation by relaxation times, with three-phonon and isotope scattering, and wave-like tunnelling between branches, on forces from r²SCAN+rVV10", "program": "The DFT code and phono3py 4.13, with our own scripts for the force constants", "known_error": "In our tests near 300 K, some in PBEsol, crystals that were too anharmonic for this method or had imaginary modes came out at 0.3 to 4 times the measured value."}, "notes": ["The crystal is taken as perfectly ordered, and any mixing of its elements on one kind of site, as in a solid solution, would usually lower the conductivity, and greatly if their masses differ widely.", "Wavevectors q are in the reciprocal axes of the conventional cell.", "The vibrations are calculated without spin–orbit coupling, which can shift them with such heavy atoms.", "The remaining notes are on the crystal's structure and ground state.", "A crystal with this formula and space group has been made, but this one began from another, predicted structure, and needn't have the same arrangement of atoms.", "Without spin–orbit coupling, a wide gap in r²SCAN+rVV10 of an oxide of Bi is typically within about 10% of the measured edge of absorption.", "With spin–orbit coupling a gap in r²SCAN+rVV10 is usually too narrow, so it needn't be nearer the real one than the gap without."], "caution": "Some of these results are doubtful; see the notes after them.", "values": {"conductivity_W_per_m_K": null}, "structure": {"cell": {"a": 30, "b": 5.529, "c": 5.512}, "sites": [["Sr", "4a", 0, 0.2452, 0], ["Bi", "8b", 0.1978, 0.2712, 0.564], ["Ta", "8b", 0.0691, 0.2536, 0.5001], ["O", "4a", 0, 0.2089, 0.5018], ["O", "8b", 0.0556, 0.5009, 0.7503], ["O", "8b", 0.0685, -0.0011, 0.2522], ["O", "8b", 0.131, 0.324, 0.5017], ["O", "8b", 0.2154, 0.39, 0.2151]], "relaxed_in": "r²SCAN+rVV10", "starting_structure": "a calculated one from the Materials Project"}, "ground_state": {"method": "r²SCAN+rVV10", "program": "dft", "energy_above_hull_meV_per_atom": 120, "magnetic_order": "none"}, "notes_on_the_results": {"notes": ["The conductivity isn't settled, since the fitted force constants give imaginary phonons, among them one of 3i cm⁻¹ at q = (1, 0, 1/6) (in the Brillouin zone of Cmc2_1), moving the atoms mostly along c, with 85% of its kinetic energy on Bi and 10% on O, which may be the fit's error or a real instability.", "With the imaginary modes simply left out, phono3py gives 1.4 W/(m K) at 300 K, as a mean over directions, with principal values from 0.57 to 1.9. That is by relaxation times and tunnelling, and without four-phonon scattering. It may be far off, and counts as no value. In our test in DFT, five real crystals with modes of up to 110i cm⁻¹ came out at 0.3 to 1.9 times their measured conductivities.", "Its harmonic spectrum, by frozen waves, leaves it unsettled whether any mode is imaginary. The lowest came out at 2i cm⁻¹ at the zone-boundary point q = (1, 0, 0).", "The remaining notes are on the crystal's structure and ground state.", "The crystal's relaxation moved far from the starting structure.", "The crystal lies 120 meV per atom above another structure of this formula, a measured one (COD 1525918) in space group Cmc2_1 too but with its atoms arranged differently."]}, "run_times": {"this_property": ["Drawing of randomly displaced supercells: 2 s on 4 vCPUs (Intel Xeon).", "r²SCAN+rVV10 single point, 74 runs: from 8 s (84 atoms, 3 k-points) to 72 s (140 atoms, 2×2×2 k-mesh) on 16 vCPUs, summing to 27 min.", "r²SCAN DFPT permittivity and Born charges with their ground state (28 atoms, 30 k-points, further k-points of its own for the field's response): 39 s on 16 vCPUs (AMD EPYC).", "phono3py, harmonic phonons, after a fit of force constants to given forces (28 atoms, 150 q-points): 5.4 min on 16 vCPUs (AMD EPYC).", "phono3py, phonon Boltzmann transport by relaxation times with three-phonon scattering, after a fit of force constants to given forces (28 atoms, 150 q-points): 7.1 min on 16 vCPUs (AMD EPYC).", "Together these used 11 vCPU-hours."]}}